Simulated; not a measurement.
{"formula": "Fr3IrH6", "space_group": "Fm-3m", "property": "refractive index and optical absorption", "method": {"name": "r²SCAN with spin–orbit coupling, by independent particles, with the shift that would give HSE06's gap without the coupling, and without excitons, local fields or phonons", "program": "dft", "known_error": "In our tests it missed 15 measured gaps of compounds of Tl, Pb or Bi by 0.4 eV on average, mostly too low, and eight refractive indices were 4% too high."}, "notes": ["Each transition is smeared by 0.1 eV, which limits how well an onset is placed.", "If this gap lies between the filled and the empty d levels of Ir, excitations within that shell can absorb light far below it.", "The onsets share the error of HSE06's gap. In our tests on nine compounds of Pd, Pt or Ir without moments, none an oxide, fluoride or chloride, HSE06 missed the measured gap by 0.3 eV on average, either way.", "The remaining notes are on the crystal's structure and ground state.", "Nearly all the compounds of Fr from which the hull is built are copies of like elements' compounds, so a missing competing phase is likelier than usual.", "The gap in r²SCAN is typically 20 to 30% too narrow, by our tests.", "With spin–orbit coupling a gap in r²SCAN is usually too narrow, so it needn't be nearer the real one than the gap without."], "structure": {"cell": {"a": 9.285}, "sites": [["Fr", "4a", 0, 0, 0], ["Fr", "8c", 0.25, 0.25, 0.25], ["Ir", "4b", 0.5, 0.5, 0.5], ["H", "24e", 0.319, 0, 0]], "relaxed_in": "r²SCAN", "starting_structure": "a guess, made by putting other elements into another crystal's structure, with its cell estimated from like compounds, by learned potentials and a fit to DFT's volumes"}, "values": {"refractive_index_at_long_wavelengths": 1.95, "electronic_permittivity": 3.82, "refractive_index_at_589_nm": 2.01, "abbe_number": 23, "onset_of_direct_absorption_at_1_per_μm_eV": 3.97, "onset_above_band_gap_eV": 0.23, "onset_of_direct_absorption_at_10_per_μm_eV": 5.02, "direct_absorption_at_589_nm_per_μm": 0, "efficiency_of_an_ideal_solar_cell_0.5_μm_thick_by_direct_absorption_percent": 0.1}, "ground_state": {"method": "r²SCAN", "program": "dft", "energy_above_hull_meV_per_atom": 0, "magnetic_order": "none"}, "notes_on_the_results": {"notes": ["Every transition is moved up by 0.85 eV, which without the coupling would make the least direct gap 4.03 eV, as in HSE06. The coupling narrows r²SCAN's least direct gap by 0.28 eV, to 2.89 eV, which the shift makes 3.75 eV. It narrows r²SCAN's band gap by 0.28 eV, and the same change turns the 4.03 eV in HSE06 into 3.75 eV.", "Up to 11 eV, the mean ε₂, smoothed by 0.1 eV, has a peak of 6.1 at 5.7 eV.", "Without the coupling, by the same functional and shift, absorption would reach 1 per μm at 4.31 eV, which is 0.28 eV above its band gap of 4.03 eV; the index at 589 nm would be 2.00; the Abbe number would be 23.8; a film's efficiency would be 0.0%."]}, "run_times": {"this_property": ["r²SCAN single point (10 atoms, 4×4×4 k-mesh): 6 s on 4 vCPUs (Intel Xeon).", "HSE06 single point with band energies (10 atoms, 3×3×3 k-mesh, bands at 4 k-points): 8 s on 16 vCPUs (AMD EPYC).", "r²SCAN+SOC single point with band energies (10 atoms, 4×4×4 k-mesh, with a search for the band edges over many further k-points): 35 s on 16 vCPUs (Intel Xeon).", "r²SCAN+SOC single point with independent-particle optics (10 atoms, 5×5×5 k-mesh, 30×30×30 k-mesh for the optics, 88 empty bands): 28 min on 32 vCPUs (Intel Xeon).", "r²SCAN single point with independent-particle optics (10 atoms, 5×5×5 k-mesh, 30×30×30 k-mesh for the optics, 44 empty bands): 76 s on 16 vCPUs (AMD EPYC).", "r²SCAN single point with independent-particle optics (10 atoms, 5×5×5 k-mesh, 44 empty bands, k·p interpolation between the k-points): 35 s on 4 vCPUs (Intel Xeon).", "Together these used 16 vCPU-hours."]}}